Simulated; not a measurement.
{"formula": "Tl4Y3US8", "space_group": "R-3m", "property": "effective masses", "method": {"name": "r²SCAN+rVV10 without spin–orbit coupling or phonons, as the bare bands' conductivity masses, averaged over each edge's carriers at 300 K", "program": "The DFT code and BoltzTraP2 26.3.1", "known_error": "We have no test on magnets or on f bands, whose masses depend strongly on the functional."}, "notes": ["A carrier's mass is the harmonic mean over directions.", "The distance to the next band is the least at one k-point, among the states within 0.1 eV of the edge.", "The masses are averaged over magnetic domains.", "The moments are held in their order, which a real crystal may have lost at 300 K. Another order, even of nearly the same energy, can halve or double a heavy mass.", "The calculated cell is nearly 8 copies of a smaller one. That folds the bands, so the next band can be the same one, brought from another wavevector.", "In reality an actinide's 5f bands are much changed by spin–orbit coupling and by correlation, which are left out, so the figures for any edge that is made of them are only a rough guide.", "The remaining notes are on the crystal's structure and ground state.", "A partly filled 5f shell has several states in r²SCAN, and a calculation can end in one that is up to 0.1 eV per atom above the lowest, with another gap and another ranking of the magnetic orders.", "The ground state's moments on uranium are the spins alone, without the orbital moments that spin–orbit coupling brings. The real moments on uranium, and their order, may be quite different, or they may vanish.", "r²SCAN puts the filled 5f levels of uranium too high and the empty ones too low, so the real gap may be much wider than r²SCAN's. The ground state leaves out spin–orbit coupling, which may narrow or close its gap.", "r²SCAN+rVV10 can choose the wrong magnetic order, or give one to a crystal that really has none."], "caution": "Some of these results are doubtful; see the notes after them.", "values": {"electron_mass_mₑ": 1.0, "electron_masses_by_direction_mₑ": {"in the ab plane": 1.4, "along c": 0.68}, "electron_density_of_states_mass_mₑ": 1.2, "effective_density_of_conduction_states_at_300_K_per_cm3": 3.3e+19, "distance_to_the_next_conduction_band_of_its_spin_eV": 0.06, "hole_mass_mₑ": 2.8, "hole_masses_by_direction_mₑ": {"in the ab plane": 2.2, "along c": 6.0}, "hole_density_of_states_mass_mₑ": 2.9, "effective_density_of_valence_states_at_300_K_per_cm3": 1.3e+20, "distance_to_the_next_valence_band_of_its_spin_eV": 0.08}, "structure": {"cell": {"a": 8.048, "c": 22.371}, "sites": [["Tl", "3a", 0, 0, 0], ["Tl", "9e", 0.5, 0, 0], ["Y", "9d", 0.5, 0, 0.5], ["U", "3b", 0, 0, 0.5], ["S", "6c", 0, 0, 0.233], ["S", "18h", 0.1691, 0.8309, 0.5671]], "relaxed_in": "r²SCAN+rVV10", "starting_structure": "a calculated one from the Alexandria database"}, "ground_state": {"method": "r²SCAN+rVV10", "program": "dft", "energy_above_hull_meV_per_atom": 19, "magnetic_order": "antiferromagnetic", "kind_of_order_is_decided_in_this_method": false}, "notes_on_the_results": {"notes": ["The gap of these bands, 0.43 eV, is well under HSE06's, 1.06, so their edges may be other states than the real ones, or have other shapes.", "The remaining notes are on the crystal's structure and ground state.", "The magnetic order is undecided, since the lowest states are too close to rank with confidence.", "The gap depends on the order: in r²SCAN+rVV10 and on the same k-points, another state, with a net moment of 3.0 μB per formula unit, has a gap that is 0.13 eV narrower."]}, "run_times": {"this_property": ["r²SCAN+rVV10 single point with band energies, 6 runs (32 atoms, 64 k-points, spin-polarised): from 16 min (bands at 21 k-points) to 56 min (bands at 320 k-points) on 16 vCPUs, summing to 4.1 h.", "BoltzTraP2, band interpolation and Boltzmann transport (32 atoms, 22 bands, 399 irreducible k-points): 13 s on 4 vCPUs (AMD EPYC).", "Together these used 66 vCPU-hours."]}}